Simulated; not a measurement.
{"formula": "NaBiO3", "space_group": "R-3", "property": "relaxed structure and ground state", "method": {"name": "vdW-DF-cx", "program": "VASP 6.6.1", "in_general": "The crystal is relaxed with density functional theory in VASP, a plane-wave PAW code, using vdW-DF-cx, a nonlocal van der Waals functional, with spin. DFT starts from a learned potential's guess (PET-MAD or PET-OMat) where that lies near the starting structure, and from the starting structure too where the guess goes far. A few collinear magnetic orders are tried wherever a moment survives, and the relaxation keeps the starting symmetry unless such an order lowers it. All this is at 0 K, for perfectly ordered crystals, without zero-point energy, spin–orbit coupling or a Hubbard U. VASP gives the energies, forces and stresses, and our own optimiser moves the atoms and the cell, with the stress corrected for the finite cutoff."}, "structure": {"cell": {"a": 5.623, "c": 16.088}, "sites": [["Na", "6c", 0, 0, 0.1381], ["Bi", "6c", 0, 0, 0.343], ["O", "18f", 0.017, 0.388, 0.9252]], "relaxed_in": "vdW-DF-cx", "starting_structure": "a measured one from the Crystallography Open Database", "before_relaxation": {"space_group": "R-3", "cell": {"a": 5.567, "c": 15.989}, "sites": [["Na", "6c", 0, 0, 0.1446], ["Bi", "6c", 0, 0, 0.3428], ["O", "18f", 0.0174, 0.3888, 0.9256]]}}, "values": {"volume_Å3_per_atom": 14.69, "density_g_per_cm3": 6.33, "formation_energy_eV_per_atom": -1.234, "band_gap_eV": 1.25, "least_direct_gap_eV": 1.37, "magnetic_order": "none"}, "measured": ["Measured at an unlisted temperature: a = 5.567 Å and c = 15.989 Å (Kumada et al., Materials Research Bulletin 35, 2397, 2000; COD 1526788). The relaxed volume is 2.6% larger. In the measured cell, the relaxed fractional coordinates put every atom within 0.11 Å of its measured place."], "notes_on_the_results": {"notes": ["Relaxed NaBiO₃: space group R-3, 10 atoms in the primitive cell, 14.69 Å³ per atom, 6.33 g/cm³", "Neighbours: Na has 6 O (3 at 2.37 and 3 at 2.57 Å) [NaO₆ octahedron, angles 69 to 103°]. Bi has 6 O (3 at 2.11 and 3 at 2.16 Å) [BiO₆ octahedron, angles 81 to 98°]. O has 2 Bi at 2.11 and 2.16 Å and 2 Na at 2.37 and 2.57 Å. The shortest Bi–Bi distance is 3.26 Å, Na–Bi 3.30 Å and Na–Na 3.37 Å.", "Formation energy: −1.234 eV per atom, from bcc Na (space group Im-3m), rhombohedral Bi (space group R-3m) and O₂ molecules.", "Magnetism: no moments survive from a start with parallel spins.", "Band gap (vdW-DF-cx): 1.25 eV, indirect, from a point near k = (0.56, −0.39, 0.44) to Γ. The least direct gap is 1.37 eV, at Γ. Here k is in the reciprocal axes of the conventional cell."]}, "run_times": {"this_calculation": ["VASP, vdW-DF-cx single point, 2 runs (10 atoms): 35 s (50 k-points, spin-polarised, light settings) and 58 s (162 k-points) on 16 vCPUs (Intel Xeon).", "The learned potential PET-OMat, finite-difference Hessian to precondition DFT's relaxation (10 atoms): 8 s on 4 vCPUs (Intel Xeon).", "VASP, vdW-DF-cx relaxation (10 atoms, 50 k-points, 3 steps): 68 s on 16 vCPUs (Intel Xeon).", "VASP, vdW-DF-cx single point with band energies (10 atoms, 4×4×4 k-mesh, bands at 130 k-points): 1.7 min on 16 vCPUs (Intel Xeon).", "Together these used 71 vCPU-minutes."]}}